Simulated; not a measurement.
{"formula": "MgIr2Zn3Si2", "space_group": "P3m1", "property": "Bader charges", "method": {"name": "r²SCAN, with Bader's analysis of the density", "program": "our DFT code", "known_error": "In our tests on over 100 crystals, our DFT code's and VASP's mean charges of an element differed by 0.01 e in the median, and by about 0.3 e at most, in perchlorates, where our DFT code's match a calculation with all the electrons."}, "notes": ["Sites are numbered by element in the order of the structure's list, and are given only where an element's atoms differ by 0.05 e or more.", "A Bader charge is not an oxidation state: in a salt it's usually smaller, and in an alloy it also counts how the atoms share the space.", "Our own script averages the atoms' charges, and gives any maximum of the density on a bond between two like atoms of a non-metal or metalloid to those atoms.", "Electrons between the atoms, as in an electride, count as an atom's unless the density has a maximum there.", "The values leave out spin–orbit coupling."], "values": {"mean_charges_e": {"Mg": 1.62, "Ir": -2.43, "Zn": 0.36, "Si": 1.08}, "charges_of_unlike_sites_e": {"Ir1": -2.35, "Ir2": -2.52, "Zn1": 0.44, "Zn2": 0.17, "Zn3": 0.47, "Si1": 1.18, "Si2": 0.98}, "mean_basin_volumes_Å3": {"Mg": 5.4, "Ir": 25.4, "Zn": 13.3, "Si": 12.3}}, "structure": {"cell": {"a": 4.075, "c": 8.384}, "sites": [["Mg", "1a", 0, 0, 0], ["Ir", "1a", 0, 0, 0.3288], ["Ir", "1b", "1/3", "2/3", 0.8216], ["Zn", "1a", 0, 0, 0.6454], ["Zn", "1b", "1/3", "2/3", 0.1592], ["Zn", "1b", "1/3", "2/3", 0.5028], ["Si", "1c", "2/3", "1/3", 0.3219], ["Si", "1c", "2/3", "1/3", 0.8159]], "relaxed_in": "r²SCAN", "starting_structure": "a calculated one from the Open Quantum Materials Database"}, "ground_state": {"method": "r²SCAN", "program": "our DFT code", "energy_above_hull_meV_per_atom": 0, "magnetic_order": "none"}, "run_times": {"this_property": ["Our DFT code, r²SCAN single point with Bader charges (8 atoms, 882 k-points): 35 s on 4 vCPUs (AMD EPYC)."]}}